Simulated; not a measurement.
{"formula": "Eu3In2P4", "space_group": "Pnnm", "property": "the band gap in LAK, TASK, mTASK or HLE17, semilocal stand-ins for a hybrid", "method": {"name": "a meta-GGA made for gaps, starting from the crystal as relaxed in r²SCAN+rVV10", "program": "VASP 6.6.1", "settings": {"functional": "LAK"}, "run_in": "LAK", "in_general": "Each meta-GGA is self-consistent on the ground state's structure and magnetic order, without spin–orbit coupling. Against measured gaps, our mean signed errors for s–p semiconductors and for insulators over 4.5 eV were: TASK +0.1 and −0.5 eV, mTASK +0.4 and +0.5, LAK −0.2 and −2.4, HLE17 −0.3 and −1.7, and r²SCAN −0.6 and −2.5. All were low for oxides with empty d shells, and TASK averaged −0.7 in oxides and fluorides. VASP gives the levels, and our own scripts find the band edges. Any check in GPAW calls Libxc through a wrapper of our own for LAK and HLE17, and makes some of its PAW files afresh.", "caveats": ["In an insulator, potentials of this kind put the f levels of Eu too near the Fermi level. So a real gap that involves them usually comes out too small, and is often missing where the shell holds electrons."]}, "notes": ["In an insulator, potentials of this kind put the f levels of Eu too near the Fermi level. So a real gap that involves them usually comes out too small, and is often missing where the shell holds electrons."], "structure": {"cell": {"a": 6.549, "b": 15.943, "c": 4.272}, "sites": [["Eu", "2a", 0, 0, 0], ["Eu", "4g", 0.2903, 0.1974, 0], ["In", "4g", 0.1425, 0.4114, 0], ["P", "4g", 0.2301, 0.8298, 0], ["P", "4g", 0.2472, 0.5692, 0]], "relaxed_in": "r²SCAN+rVV10", "starting_structure": "a measured one from the Crystallography Open Database"}, "values": {"band_gap_in_LAK_in_eV": 0, "excess_of_the_least_direct_gap_over_the_band_gap_in_LAK_in_eV": null}, "notes_on_the_results": {"notes": ["Band gap in LAK, by VASP, on the structure and in the magnetic order that r²SCAN+rVV10 gave: none, as the valence and conduction bands overlap, by at least 0.06 eV. It keeps the ground state's symmetry and order of moments, so a gapped state with the orbitals or the charges ordered otherwise would be missed.", "Band gap in r²SCAN+rVV10 itself, by our DFT code in the ground state: none, as the valence and conduction bands overlap, by at least 0.13 eV.", "Moments within atomic spheres in LAK: Eu 6.80 μB (r²SCAN+rVV10 has 6.78)."]}, "run_times": {"this_calculation": ["VASP, LAK ground state and band-edge search, including its r²SCAN start (18 atoms, 48 k-points, spin-polarised): 3.9 h on 16 vCPUs (AMD EPYC)."]}}